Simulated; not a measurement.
{"material": "amorphous Fe₇₄B₁₅W₁₁", "nominal_atomic_percent": {"B": 15.0, "Fe": 74.0, "W": 11.0}, "how_its_cells_were_made": "The learned potential PET-OMat-S 1.0 cooled 4 melts of about 100 atoms (starting temperature 3400 to 4400 K) at 93 to 120 K/ps, with its pressure corrected to DFT's, to 45% of their starting temperature, and then to 300 K in a few ps. VASP, in r²SCAN at one k-point, with collinear spin from a ferromagnetic start, then relaxed each glass's atoms and volume at 0 K. So fast a quench leaves more disorder than a real glass has, and the composition may really crystallise or unmix.", "cell": "Number 4 of 4. One cell's values scatter about the glass's.", "atoms_in_the_cell": {"B": 16, "Fe": 76, "W": 11}, "structure": {"method": "A learned potential's quench, relaxed in r²SCAN by VASP.", "cubic_cell_side_angstrom": 10.523, "positions_angstrom": {"B": [[8.02, 10.26, 4.22], [5.7, 0.94, 0.11], [6.8, 7.48, 4.22], [7.0, 8.63, 9.92], [5.82, 8.22, 7.07], [4.73, 3.18, 8.17], [1.5, 8.7, 8.24], [0.97, 1.26, 8.53], [0.49, 2.9, 8.6], [5.04, 10.2, 1.43], [8.47, 9.62, 2.53], [2.69, 5.08, 2.23], [0.08, 4.62, 3.96], [10.48, 1.2, 5.47], [0.23, 8.76, 4.83], [8.41, 5.37, 0.89]], "Fe": [[7.04, 4.04, 1.91], [7.59, 4.06, 5.96], [3.98, 2.5, 4.53], [5.41, 1.96, 2.05], [8.82, 8.09, 4.18], [10.21, 3.22, 5.39], [7.95, 8.49, 7.96], [5.11, 9.66, 9.75], [3.33, 4.21, 6.74], [1.82, 1.3, 4.47], [4.62, 4.37, 2.66], [9.28, 9.92, 6.07], [3.49, 1.34, 6.82], [7.95, 6.66, 9.85], [1.24, 10.25, 6.48], [10.04, 4.71, 9.91], [6.36, 3.04, 4.05], [9.34, 2.08, 9.54], [7.16, 8.99, 5.61], [9.3, 5.67, 5.32], [3.72, 0.43, 2.92], [2.1, 4.11, 4.22], [7.43, 1.95, 0.43], [1.69, 5.84, 10.51], [10.29, 8.54, 2.35], [3.55, 10.13, 5.16], [7.92, 1.37, 2.82], [3.22, 3.86, 0.55], [8.94, 8.72, 0.06], [3.25, 9.29, 0.92], [7.78, 4.13, 9.85], [10.1, 10.51, 3.81], [1.89, 9.21, 3.71], [2.8, 2.68, 8.9], [7.03, 10.06, 0.98], [5.7, 7.32, 8.9], [5.56, 8.07, 0.89], [5.58, 2.61, 6.32], [10.11, 6.68, 0.84], [5.42, 3.18, 10.24], [1.9, 7.35, 1.93], [5.95, 5.54, 0.33], [9.29, 5.71, 2.77], [10.37, 7.81, 6.67], [9.43, 3.85, 7.56], [4.83, 1.22, 8.78], [3.87, 6.4, 1.09], [8.68, 3.55, 3.74], [0.79, 4.49, 1.91], [3.13, 7.8, 9.64], [0.13, 2.3, 3.0], [4.1, 8.58, 2.95], [5.51, 6.63, 2.86], [10.48, 7.21, 9.0], [1.08, 5.35, 6.04], [6.97, 6.68, 6.22], [2.19, 7.91, 5.69], [1.44, 2.57, 6.68], [7.63, 0.07, 9.23], [6.49, 9.2, 3.12], [8.76, 6.08, 7.68], [3.63, 1.23, 0.48], [7.74, 7.34, 1.9], [7.22, 5.52, 3.94], [4.93, 8.06, 5.13], [2.66, 2.64, 2.45], [4.3, 6.62, 6.95], [8.14, 1.6, 5.47], [0.63, 6.75, 4.04], [9.25, 3.28, 1.24], [2.09, 6.74, 7.8], [9.77, 1.49, 7.32], [2.4, 10.48, 9.3], [3.21, 6.36, 3.92], [1.37, 4.66, 8.37], [0.94, 8.79, 0.11]], "W": [[9.56, 0.45, 0.98], [3.72, 9.15, 7.5], [1.04, 2.34, 0.26], [1.47, 0.3, 1.83], [3.87, 5.2, 9.11], [5.13, 5.01, 5.2], [5.79, 0.61, 4.52], [10.21, 9.93, 8.73], [6.0, 10.5, 7.05], [7.22, 2.36, 8.11], [6.21, 4.88, 7.99]]}}, "density": {"method": "The volume that VASP's r²SCAN gave after the learned potential's quench.", "known_error": "Against 31 measured amorphous metals it was 3% high on average, and its root-mean-square error in a change was 9%.", "g_per_cm3": 9.18}}